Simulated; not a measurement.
{"formula": "Yb2Co2SiC", "space_group": "Immm", "property": "electric field gradients and quadrupole couplings", "method": {"name": "r²SCAN", "program": "dft", "known_error": "In our tests on 74 crystals, none a known magnet or with a U, 83 quadrupole couplings lay typically 10% from the measured ones, but small ones can be far off, and in four salts with nearly degenerate d orbitals Fe's Mössbauer splittings were mostly 1.6 to 3 times too large."}, "notes": ["The gradients are for atoms at rest. Vzz is the tensor's principal value of largest size. A coupling is the size of eQVzz/h, for the isotope's tabulated quadrupole moment Q (Stone, IAEA, INDC(NDS)-0833, 2021).", "Spin–orbit coupling is left out, which can move the gradients at and beside Yb. In our tests it moved some heavy elements' by next to nothing, and Bi's in Bi₂Se₃ by over half.", "The gradients are those of the magnetic state, whose order, uneven filling of the orbitals or slight distortion can give a site a gradient or an asymmetry that the structure's symmetry forbids. Where it makes a site's atoms differ, the largest is given. An NQR line leaves out the hyperfine field of that order, which would split it.", "The remaining notes are on the crystal's structure and ground state.", "r²SCAN binds trivalent Yb too weakly, by about 0.6 eV for each Yb atom beyond its usual error, and divalent YbCl₂ by 0.4, in our tests against measurement. It also puts Yb's filled 4f levels too high, which narrows the gap of a compound of divalent Yb or closes it."], "caution": "Some of these results are doubtful; see the notes after them.", "structure": {"cell": {"a": 3.82, "b": 5.972, "c": 8.535}, "sites": [["Yb", "4i", 0, 0, 0.31], ["Co", "4g", 0, 0.2061, 0], ["Si", "2b", 0, 0.5, 0.5], ["C", "2d", 0.5, 0, 0.5]], "relaxed_in": "r²SCAN", "starting_structure": "a guess, made by putting other elements into another crystal's structure, and relaxing or resizing it with learned potentials"}, "values": {"sites": {"Yb": {"Vzz_1e21_V_per_m2": null}, "Co": {"Vzz_1e21_V_per_m2": 5.23, "asymmetry": 0.75, "Vzz_axis": "along c", "isotope": "59Co", "quadrupole_coupling_size_MHz": 53.2, "highest_NQR_line_MHz": 10.7}, "Si": {"Vzz_1e21_V_per_m2": -6.04, "asymmetry": 0.86}, "C": {"Vzz_1e21_V_per_m2": -3.43, "asymmetry": 0.09}}}, "ground_state": {"method": "r²SCAN", "program": "dft", "energy_above_hull_meV_per_atom": 0, "magnetic_order": "antiferromagnetic", "kind_of_order_is_decided_in_this_method": false}, "notes_on_the_results": {"notes": ["In 10²¹ V/m², Vzz comes out as +14.9 (asymmetry 0.74) at Yb. That isn't given as a value, since the f shell may be partly filled, and this calculation can't be relied on for which of its orbitals are filled.", "By Löwdin's projections, Co's d orbitals hold 7.88 electrons, and dxy + dx²−y² − (dxz + dyz)/2 − dz² is −0.22, with z along the axis of Vzz. These counts move charge from anions to cations, so they compare only between sites with like neighbours, and to about 0.03 electron. A positive imbalance makes Vzz more positive, but uneven p orbitals, which aren't counted, often outweigh it.", "At Si and C, a coarser mesh of k-points may change the gradient by up to a quarter, or by 0.04 × 10²¹ V/m² where it is small.", "Where the asymmetry is near 1, Vzz's sign and axis say little.", "The remaining notes are on the crystal's structure and ground state.", "The magnetic order is undecided, since the lowest states are too close to rank with confidence. DFT often gives a metal weak moments that the real one lacks, so this one's may not be real.", "Spin–orbit coupling takes the ground state's density of states at the Fermi level from 1.28 to 1.74 per eV per atom. So large a change may come from a sharp peak, and is then unreliable."]}, "run_times": {"this_property": ["r²SCAN single point with electric field gradients, with its SCF unconverged, 2 runs (12 atoms, spin-polarised): 6.8 min (540 k-points) and 14 min (1,080 k-points) on 16 vCPUs (Intel Xeon).", "r²SCAN single point with electric field gradients (12 atoms, 1,080 k-points, spin-polarised): 9.0 min on 16 vCPUs (Intel Xeon).", "r²SCAN single point with electric field gradients (12 atoms, 540 k-points, spin-polarised): 7.2 min on 32 vCPUs (Intel Xeon).", "r²SCAN single point, with its SCF unconverged (12 atoms, 576 k-points, spin-polarised): 8.1 min on 16 vCPUs (Intel Xeon).", "r²SCAN single point (12 atoms, 576 k-points, spin-polarised): 11 min on 32 vCPUs (Intel Xeon).", "Together these used 20 vCPU-hours."]}}